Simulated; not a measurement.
{"formula": "Ba2LaCu2NbO8", "space_group": "I4/mcm", "property": "magnetic ground state among collinear orders", "method": {"name": "r²SCAN", "program": "dft", "known_error": "On insulators without a U in our tests, it told rightly whether a magnet has a net moment or is an antiferromagnet in 124 of 135, missed measured ordered moments by 0.4 μB on average, and gave an order to 9 of 22 that really have none. Its competing phases and elements may have used one too. Put on one zero, their energies agreed within 0.13 meV per atom in nine of ten, but about one magnetic run in fifty ended in another state."}, "notes": ["The moments are spins alone, and a site's is that within a sphere whose radius is about 0.4 of its atom's shortest bond."], "caution": "Some of these results are doubtful; see the notes after them.", "values": {"magnetic_order": "antiferromagnetic", "kind_of_order_is_decided_in_this_method": true, "net_moment_μB_per_formula_unit": 0.0, "site_moments_μB": {"Cu": [0.51, -0.51]}, "list_of_orders": [{"order": "the ground state's order (spins opposed in all of the Cu–Cu pairs at 3.50 Å and all at 3.95 Å)", "energy_meV_per_magnetic_atom": -66}, {"order": "spins opposed in none of the Cu–Cu pairs at 3.50 Å and all at 3.95 Å", "energy_meV_per_magnetic_atom": -61}, {"order": "parallel spins (0.1 μB on Cu)", "energy_meV_per_magnetic_atom": 0}]}, "structure": {"cell": {"a": 5.597, "c": 24.223}, "sites": [["Ba", "8g", 0, 0.5, 0.0973], ["La", "4b", 0, 0.5, 0.25], ["Cu", "8f", 0, 0, 0.1778], ["Nb", "4c", 0, 0, 0], ["O", "8f", 0, 0, 0.0808], ["O", "8h", 0.2101, 0.7101, 0], ["O", "16l", 0.2493, 0.7493, 0.315]], "relaxed_in": "r²SCAN", "starting_structure": "a calculated one from the Materials Project"}, "ground_state": {"method": "r²SCAN", "program": "dft", "energy_above_hull_meV_per_atom": 0}, "notes_on_the_results": {"notes": ["By their coarse meshes of k-points, the list's energies can be several meV off.", "Spins are opposed in all of the Cu–Cu pairs at 3.50 Å and in all at 3.96 Å. The pairs that O bridges at over 140° are Cu–O–Cu at 3.96 Å (170°), all opposed.", "This is the lowest state found from 11 collinear starts. The list's distances and energies, per Cu, are from rougher runs with fewer k-points, on the structure relaxed from parallel spins. With the two compared states relaxed and with the full k-points, this state lies 71 meV per Cu below the state without moments. In the list, the state at 0 is a metal.", "Without a U, the gap in r²SCAN of a compound with moments on an open d shell can be several times too narrow."]}}